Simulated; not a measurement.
{"formula": "Ba2Mg3F10", "space_group": "C2/m", "property": "point defect", "of": {"defect": "F vacancy", "site": ["F", "4i", 0.2634, 0, 0.7195]}, "method": {"name": "HSE06 supercell at one k-point, with the atoms held where r²SCAN left them after a search in PBEsol, and corrected for its size", "program": "VASP 6.6.1, with our DFT code for the band gap and the permittivities, and pydefect 0.10.1 for the correction", "known_error": "Seven anion vacancies' levels were 0.5 eV from measured ones on average."}, "notes": ["Charges from +1 to −1 were calculated, in a supercell of 60 atoms whose images lie 9.7 Å apart. There, at one mean-value k-point, away from Γ, VASP relaxed seven defect structures with PBEsol, and then, with r²SCAN, the best at each charge that the defect held. A relaxation stops, often at its first step in the second functional, once it is predicted to gain under 4 meV more in the first or 8 meV in the second, and that gain is counted. One that runs out of steps may have up to 50 meV left. The size correction (after Kumagai and Oba) uses a static permittivity of 8.7 to 11.4 by axis. Of three sites it is on the one that is lowest at a charge of +1, by 0.26 and 1.05 eV in PBEsol. Its other charges were started only there, and on another site its levels may differ. Of the eight sites that F has, only three were calculated.", "The remaining notes are on the crystal's structure and ground state.", "The gap of a halide in r²SCAN is typically 25 to 35% too narrow, by our tests."], "caution": "Some of these results are doubtful; see the notes after them.", "values": {"host_band_gap_eV": 9.49, "stable_charges": [1, 0, -1], "transition_levels": [{"charges": "+1/0", "above_valence_band_eV": 7.39, "below_conduction_band_eV": 2.1}, {"charges": "0/-1", "above_valence_band_eV": 8.31, "below_conduction_band_eV": 1.17}]}, "structure": {"cell": {"a": 18.487, "b": 5.931, "c": 7.783, "beta": 112}, "sites": [["Ba", "4i", 0.1143, 0, 0.7203], ["Ba", "4i", 0.2172, 0, 0.3154], ["Mg", "4g", 0, 0.2465, 0], ["Mg", "4i", 0.3227, 0, 0.984], ["Mg", "4i", 0.4262, 0, 0.5456], ["F", "4e", 0.25, 0.25, 0], ["F", "4h", 0, 0.2805, 0.5], ["F", "4i", 0.0168, 0, 0.1801], ["F", "4i", 0.2634, 0, 0.7195], ["F", "4i", 0.3664, 0, 0.2566], ["F", "4i", 0.4781, 0, 0.8179], ["F", "8j", 0.1107, 0.2473, 0.0263], ["F", "8j", 0.148, 0.262, 0.4736]], "relaxed_in": "r²SCAN", "starting_structure": "a calculated one from the Materials Project"}, "ground_state": {"method": "r²SCAN", "program": "our DFT code", "energy_above_hull_meV_per_atom": 0, "magnetic_order": "none"}, "notes_on_the_results": {"notes": ["VASP then ran HSE06 on three of the defect's structures and on the perfect cell, with the atoms held. Those are the states that were stable in r²SCAN or might become so, and the hybrid hasn't tested any other charge. The valence-band top is the perfect cell's highest level, moved by r²SCAN's step from its k-point to the true top, and the gap of 9.5 eV is HSE06's by our DFT code.", "As the Fermi level rises through the gap, the defect's charge goes from +1 to 0, then −1. (+1/0) lies 7.39 eV above the valence-band top and 2.10 eV below the conduction-band bottom. (0/−1) lies 8.31 eV above the valence-band top and 1.17 eV below the conduction-band bottom.", "Counting from the valence-band top, the study from r²SCAN's energies, in the same gap, has (+1/0) at 7.29 eV; (0/−1) at 8.37 eV.", "At a charge of +1, its nearest Mg (at first 1.94 Å away) moves about 0.15 Å outwards. At a charge of 0, with one unpaired electron and 59% of the atoms' spin on one Mg and three Ba, its nearest Mg (at first 1.94 Å away) moves by under 0.05 Å on average. At a charge of −1, its nearest Mg (at first 1.94 Å away) moves about 0.15 Å inwards.", "HSE06 often makes so wide a gap too narrow, by a few tenths of an eV or, in the widest, by over 2 eV, so levels may lie further from one edge or both than is given, and one just inside the true gap may be missed."]}, "run_times": {"this_property": ["Our DFT code, r²SCAN single point (30 atoms, 24 k-points): 8 s on 16 vCPUs (Intel Xeon).", "Our DFT code, HSE06 single point with band energies (30 atoms, 16 k-points, bands at 1 k-point): 2.1 min on 16 vCPUs (AMD EPYC).", "Our DFT code, r²SCAN single point with band energies (30 atoms, 48 k-points, bands at 4 k-points): 13 s on 16 vCPUs (AMD EPYC).", "Our DFT code, r²SCAN DFPT Γ-point phonons, permittivity and Born charges with their ground state (30 atoms, 24 k-points, further k-points of its own for the field's response): 5 s on one H100 GPU.", "pydefect, finite-size charge corrections, 8 runs: 2 to 3 s each on 4 vCPUs, summing to 18 s.", "Its runs, timed or not, include those on the perfect crystal, and the semilocal search for the defect's structures."]}}